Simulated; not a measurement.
{"formula": "Nb2GaC", "space_group": "R3m", "property": "phonon-limited electrical resistivity", "method": {"name": "Harmonic phonons and their coupling to the electrons by linear response in r²SCAN, without spin–orbit coupling, and then the Boltzmann equation, whose result our own script scales to the converged plasma energy", "program": "dft", "known_error": "In our tests it gave 0.35 to 1.6 times the measured resistivities of 37 compounds, and typically 0.85 times."}, "notes": ["The mesh of phonons stands for a supercell 11 Å wide. The electrons' smearing of 0.4 eV, with which the phonons were calculated, can hide a weak charge-density wave. For the sums over the Fermi surface, the phonons and their coupling were interpolated onto a much denser mesh.", "The resistivity that is given without an axis is the inverse of the conductivity's mean over directions, the mean free path is a mean too, and the plasma energy a root mean square.", "In our tests on 20 superconductors, λ in r²SCAN was typically 1.5 times the value inferred from experiment."], "caution": "Some of these results are doubtful; see the notes after them.", "values": {"resistivity_300K_microohm_cm": 20, "resistivity_by_axis_300K_microohm_cm": {"a": 15, "c": 76}, "resistivity_rise_300K_percent_per_K": 0.41, "resistivity_77K_microohm_cm": 2.4, "resistivity_of_8nm_wire_along_best_of_three_axes_300K_microohm_cm": 23, "current_weighted_mean_free_path_300K_nm": 7.0, "drude_lifetime_300K_fs": 11, "electronic_thermal_conductivity_by_wiedemann_franz_300K_W_per_m_K": 36, "plasma_energy_eV": 4.7, "plasma_energy_by_axis_eV": {"a": 5.5, "c": 2.4}, "root_mean_square_fermi_speed_1e6_m_per_s": 0.53, "states_of_both_spins_at_fermi_level_per_eV_per_atom": 0.45, "electron_phonon_coupling_lambda": 0.42, "transport_electron_phonon_coupling": 0.45, "phonon_energy_below_which_half_of_the_transport_coupling_lies_meV": 24, "phonon_energy_below_which_half_of_the_resistivity_at_77K_lies_meV": 17}, "structure": {"cell": {"a": 3.115, "c": 20.582}, "sites": [["Nb", "3a", 0, 0, 0], ["Nb", "3a", 0, 0, 0.2129], ["Ga", "3a", 0, 0, 0.4389], ["C", "3a", 0, 0, 0.6066]], "relaxed_in": "r²SCAN", "starting_structure": "a calculated one from the Alexandria database"}, "ground_state": {"method": "r²SCAN", "program": "dft", "energy_above_hull_meV_per_atom": 0, "magnetic_order": "none"}, "notes_on_the_results": {"notes": ["The density of states is averaged over much less than 0.1 eV, and a mean over that range differs from it.", "In μΩ cm, the resistivity is 1207 times the transport coupling, λ_tr, over the square of the plasma energy in eV, times 0.87 for how fully 300 K excites the phonons, and times 0.96 for the rest: the current favours the states that scatter least, and the bands change within kT of the Fermi level. The rise with temperature and the value at 77 K are by Ziman's formula, which at 77 K lay 10 to 80% above the full Boltzmann equation in our tests.", "The wire is a square one along b, the best of three directions at right angles, whose walls scatter every electron diffusely. Wires in other directions may differ: in our two tests on cubic metals, they gave up to 7% more in NiAl, and about twice as much in ReO₃.", "The mean free path isn't scaled to the converged plasma energy, and its convergence with the mesh for the Fermi surface wasn't checked. With an eighth of the points on the mesh for the Fermi surface, the resistivity comes out within 1%, and the wire's differs by under 1%. The full mesh's density of states is within 3% of the converged one. The phonons' own mesh wasn't refined. The phonons were calculated directly at none of the wavevectors that would double the primitive cell, so an instability there could be missed."]}, "run_times": {"this_property": ["r²SCAN single point (4 atoms, 200 k-points): 5 s on 4 vCPUs (Intel Xeon).", "r²SCAN relaxation (4 atoms, 722 k-points, 3 steps): 14 s on 4 vCPUs (Intel Xeon).", "r²SCAN relaxation (4 atoms, 4,624 k-points, 2 steps): 23 s on 16 vCPUs (Intel Xeon).", "r²SCAN DFPT electron–phonon coupling with its ground state, Boltzmann resistivity and Eliashberg equations (4 atoms, 675 k-points, 25-point q-mesh, 12,800-point fine k- and q-mesh): 38 min on 16 vCPUs (Intel Xeon).", "Together these used 10 vCPU-hours."]}}